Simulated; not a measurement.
{"series": "dissociative adsorption, as the reaction changes (crystal: GaAs; face: (110); cover of the other sites: none; at two bonded surface atoms (bare Ga and bare Sb))", "what_changes": "the reaction", "about": "These values are gathered from the members' own records, and the series may have further members that aren't given here. A pair of members is compared in the methods that have both. The methods disagree on it if two put it in opposite orders, each by more than any stated margin, and it's otherwise too close to tell if one is within that margin. Signs are counted likewise. A percentage is null where the mean size is within the margin. Agreement between methods doesn't show that they're right.", "quantities": [{"quantity": "the barrier from the lowest earlier minimum on the surface to the saddle, in eV", "methods_and_checks": ["Plane-wave PAW DFT on slabs in the DFT code, with no zero-point terms. A learned potential proposed the structures, r²SCAN+rVV10 converged them, and any other method is a single point on those. This sort of step missed our check against measurements. Against 3 measured activation energies of hydrides' and HCl's sticking on Si(001) and Ge(001), with zero-point terms added and the lowest of our mechanisms for each, r²SCAN+rVV10 was off by 0.33 eV on average (98% of their mean size), and too low in each. On the same structures the error was 0.26 eV (77%) in HSE06-D3(BJ), 0.21 eV (62%) in rev-vdW-DF2, 0.19 eV (57%) in RPBE. An apparent activation energy of sticking is only a rough measure of the saddle's energy from the gas. RPBE has no dispersion term, so can put a state that dispersion binds, as it does a large adsorbed molecule, far too high. The methods' agreement is therefore also counted without it."], "members": [{"member": "AsH₃(g) → AsH₂* + H*", "note": "Its reaction energy is for the product in which AsH₂ goes to the Sb atom and H to the Ga atom, and its other values are for a path on which AsH₂ goes to the Ga atom and H to the Sb atom.", "r²SCAN+rVV10": 1.13, "HSE06-D3(BJ)": 1.2, "rev-vdW-DF2": 1.01, "RPBE": 1.04, "ωB97M-V": 1.44}, {"member": "Ga(CH₃)₃(g) → Ga(CH₃)₂* + CH₃*", "r²SCAN+rVV10": 0.22, "HSE06-D3(BJ)": 0.24, "rev-vdW-DF2": 0.25, "RPBE": 0.21, "ωB97M-V": 0.23}, {"member": "PH₃(g) → PH₂* + H*", "note": "In its lowest product a fragment is also bonded to a further atom of the surface, and other members may have missed such a form. Its reaction energy is for the product in which PH₂ goes to the Sb atom and H to the Ga atom, and its other values are for a path on which PH₂ goes to the Ga atom and H to the Sb atom.", "r²SCAN+rVV10": 1.47, "HSE06-D3(BJ)": 1.54, "rev-vdW-DF2": 1.35, "RPBE": 1.36, "ωB97M-V": 1.75}], "agreement": {"margin": 0.03, "all methods but RPBE": {"on_each_member's_sign": {"agree": 3, "disagree": 0}, "on_each_pair's_order": {"agree": 3, "disagree": 0}}, "all methods": {"on_each_member's_sign": {"agree": 3, "disagree": 0}, "on_each_pair's_order": {"agree": 3, "disagree": 0}}, "HSE06-D3(BJ) against r²SCAN+rVV10": {"on_each_member's_sign": {"agree": 3, "disagree": 0}, "on_each_pair's_order": {"agree": 3, "disagree": 0}, "mean_difference": 0.0533, "mean_absolute_difference_as_percent_of_the_mean_size": 5.7, "mean_absolute_difference_in_changes_between_members_as_percent_of_their_mean_size": 4.0}, "rev-vdW-DF2 against r²SCAN+rVV10": {"on_each_member's_sign": {"agree": 3, "disagree": 0}, "on_each_pair's_order": {"agree": 3, "disagree": 0}, "mean_difference": -0.07, "mean_absolute_difference_as_percent_of_the_mean_size": 9.6, "mean_absolute_difference_in_changes_between_members_as_percent_of_their_mean_size": 12.0}, "ωB97M-V against r²SCAN+rVV10": {"on_each_member's_sign": {"agree": 3, "disagree": 0}, "on_each_pair's_order": {"agree": 3, "disagree": 0}, "mean_difference": 0.2, "mean_absolute_difference_as_percent_of_the_mean_size": 21.3, "mean_absolute_difference_in_changes_between_members_as_percent_of_their_mean_size": 24.0}, "RPBE against r²SCAN+rVV10": {"on_each_member's_sign": {"agree": 3, "disagree": 0}, "on_each_pair's_order": {"agree": 3, "disagree": 0}, "mean_difference": -0.07, "mean_absolute_difference_as_percent_of_the_mean_size": 7.4, "mean_absolute_difference_in_changes_between_members_as_percent_of_their_mean_size": 8.0}}}, {"quantity": "the largest rise on the whole way from the reactants to the products, any desorption included, in eV", "methods_and_checks": ["Plane-wave PAW DFT on slabs in the DFT code, with no zero-point terms. A learned potential proposed the structures, r²SCAN+rVV10 converged them, and any other method is a single point on those. This sort of step missed our check against measurements. Against 3 measured activation energies of hydrides' and HCl's sticking on Si(001) and Ge(001), with zero-point terms added and the lowest of our mechanisms for each, r²SCAN+rVV10 was off by 0.33 eV on average (98% of their mean size), and too low in each. On the same structures the error was 0.26 eV (77%) in HSE06-D3(BJ), 0.21 eV (62%) in rev-vdW-DF2, 0.19 eV (57%) in RPBE. An apparent activation energy of sticking is only a rough measure of the saddle's energy from the gas. RPBE has no dispersion term, so can put a state that dispersion binds, as it does a large adsorbed molecule, far too high. The methods' agreement is therefore also counted without it."], "members": [{"member": "AsH₃(g) → AsH₂* + H*", "note": "Its reaction energy is for the product in which AsH₂ goes to the Sb atom and H to the Ga atom, and its other values are for a path on which AsH₂ goes to the Ga atom and H to the Sb atom.", "r²SCAN+rVV10": 1.13, "HSE06-D3(BJ)": 1.2, "rev-vdW-DF2": 1.01, "RPBE": 1.04, "ωB97M-V": 1.44}, {"member": "Ga(CH₃)₃(g) → Ga(CH₃)₂* + CH₃*", "r²SCAN+rVV10": 0.22, "HSE06-D3(BJ)": 0.24, "rev-vdW-DF2": 0.25, "RPBE": 0.5, "ωB97M-V": 0.23}, {"member": "PH₃(g) → PH₂* + H*", "note": "In its lowest product a fragment is also bonded to a further atom of the surface, and other members may have missed such a form. Its reaction energy is for the product in which PH₂ goes to the Sb atom and H to the Ga atom, and its other values are for a path on which PH₂ goes to the Ga atom and H to the Sb atom.", "r²SCAN+rVV10": 1.47, "HSE06-D3(BJ)": 1.54, "rev-vdW-DF2": 1.35, "RPBE": 1.36, "ωB97M-V": 1.75}], "agreement": {"margin": 0.03, "all methods but RPBE": {"on_each_member's_sign": {"agree": 3, "disagree": 0}, "on_each_pair's_order": {"agree": 3, "disagree": 0}}, "all methods": {"on_each_member's_sign": {"agree": 3, "disagree": 0}, "on_each_pair's_order": {"agree": 3, "disagree": 0}}, "HSE06-D3(BJ) against r²SCAN+rVV10": {"on_each_member's_sign": {"agree": 3, "disagree": 0}, "on_each_pair's_order": {"agree": 3, "disagree": 0}, "mean_difference": 0.0533, "mean_absolute_difference_as_percent_of_the_mean_size": 5.7, "mean_absolute_difference_in_changes_between_members_as_percent_of_their_mean_size": 4.0}, "rev-vdW-DF2 against r²SCAN+rVV10": {"on_each_member's_sign": {"agree": 3, "disagree": 0}, "on_each_pair's_order": {"agree": 3, "disagree": 0}, "mean_difference": -0.07, "mean_absolute_difference_as_percent_of_the_mean_size": 9.6, "mean_absolute_difference_in_changes_between_members_as_percent_of_their_mean_size": 12.0}, "ωB97M-V against r²SCAN+rVV10": {"on_each_member's_sign": {"agree": 3, "disagree": 0}, "on_each_pair's_order": {"agree": 3, "disagree": 0}, "mean_difference": 0.2, "mean_absolute_difference_as_percent_of_the_mean_size": 21.3, "mean_absolute_difference_in_changes_between_members_as_percent_of_their_mean_size": 24.0}, "RPBE against r²SCAN+rVV10": {"on_each_member's_sign": {"agree": 3, "disagree": 0}, "on_each_pair's_order": {"agree": 3, "disagree": 0}, "mean_difference": 0.0267, "mean_absolute_difference_as_percent_of_the_mean_size": 17.0, "mean_absolute_difference_in_changes_between_members_as_percent_of_their_mean_size": 31.2}}}, {"quantity": "the saddle's energy from the gas, in eV", "methods_and_checks": ["Plane-wave PAW DFT on slabs in the DFT code, with no zero-point terms. A learned potential proposed the structures, r²SCAN+rVV10 converged them, and any other method is a single point on those. This sort of step missed our check against measurements. Against 3 measured activation energies of hydrides' and HCl's sticking on Si(001) and Ge(001), with zero-point terms added and the lowest of our mechanisms for each, r²SCAN+rVV10 was off by 0.33 eV on average (98% of their mean size), and too low in each. On the same structures the error was 0.26 eV (77%) in HSE06-D3(BJ), 0.21 eV (62%) in rev-vdW-DF2, 0.19 eV (57%) in RPBE. An apparent activation energy of sticking is only a rough measure of the saddle's energy from the gas. RPBE has no dispersion term, so can put a state that dispersion binds, as it does a large adsorbed molecule, far too high. The methods' agreement is therefore also counted without it."], "members": [{"member": "AsH₃(g) → AsH₂* + H*", "note": "Its reaction energy is for the product in which AsH₂ goes to the Sb atom and H to the Ga atom, and its other values are for a path on which AsH₂ goes to the Ga atom and H to the Sb atom.", "r²SCAN+rVV10": 0.46, "HSE06-D3(BJ)": 0.35, "rev-vdW-DF2": 0.51, "RPBE": 1.01, "ωB97M-V": 0.76}, {"member": "Ga(CH₃)₃(g) → Ga(CH₃)₂* + CH₃*", "r²SCAN+rVV10": -0.65, "HSE06-D3(BJ)": -0.79, "rev-vdW-DF2": -0.4, "RPBE": 0.5, "ωB97M-V": -0.63}, {"member": "PH₃(g) → PH₂* + H*", "note": "In its lowest product a fragment is also bonded to a further atom of the surface, and other members may have missed such a form. Its reaction energy is for the product in which PH₂ goes to the Sb atom and H to the Ga atom, and its other values are for a path on which PH₂ goes to the Ga atom and H to the Sb atom.", "r²SCAN+rVV10": 0.66, "HSE06-D3(BJ)": 0.6, "rev-vdW-DF2": 0.71, "RPBE": 1.2, "ωB97M-V": 0.98}], "agreement": {"margin": 0.03, "all methods but RPBE": {"on_each_member's_sign": {"agree": 3, "disagree": 0}, "on_each_pair's_order": {"agree": 3, "disagree": 0}}, "all methods": {"on_each_member's_sign": {"agree": 2, "disagree": 1}, "on_each_pair's_order": {"agree": 3, "disagree": 0}}, "HSE06-D3(BJ) against r²SCAN+rVV10": {"on_each_member's_sign": {"agree": 3, "disagree": 0}, "on_each_pair's_order": {"agree": 3, "disagree": 0}, "mean_difference": -0.103, "mean_absolute_difference_as_percent_of_the_mean_size": 17.5, "mean_absolute_difference_in_changes_between_members_as_percent_of_their_mean_size": 6.1}, "rev-vdW-DF2 against r²SCAN+rVV10": {"on_each_member's_sign": {"agree": 3, "disagree": 0}, "on_each_pair's_order": {"agree": 3, "disagree": 0}, "mean_difference": 0.117, "mean_absolute_difference_as_percent_of_the_mean_size": 19.8, "mean_absolute_difference_in_changes_between_members_as_percent_of_their_mean_size": 15.3}, "ωB97M-V against r²SCAN+rVV10": {"on_each_member's_sign": {"agree": 3, "disagree": 0}, "on_each_pair's_order": {"agree": 3, "disagree": 0}, "mean_difference": 0.213, "mean_absolute_difference_as_percent_of_the_mean_size": 36.2, "mean_absolute_difference_in_changes_between_members_as_percent_of_their_mean_size": 22.9}, "RPBE against r²SCAN+rVV10": {"on_each_member's_sign": {"agree": 2, "disagree": 1}, "on_each_pair's_order": {"agree": 3, "disagree": 0}, "mean_difference": 0.747, "mean_absolute_difference_as_percent_of_the_mean_size": 126.6, "mean_absolute_difference_in_changes_between_members_as_percent_of_their_mean_size": 46.6}}}, {"quantity": "the adsorption energy, in eV", "methods_and_checks": ["Plane-wave PAW DFT on slabs in the DFT code, with no zero-point terms. A learned potential proposed the structures, r²SCAN+rVV10 converged them, and any other method is a single point on those. This sort of step missed our check against measurements. Against 3 measured activation energies of hydrides' and HCl's sticking on Si(001) and Ge(001), with zero-point terms added and the lowest of our mechanisms for each, r²SCAN+rVV10 was off by 0.33 eV on average (98% of their mean size), and too low in each. On the same structures the error was 0.26 eV (77%) in HSE06-D3(BJ), 0.21 eV (62%) in rev-vdW-DF2, 0.19 eV (57%) in RPBE. An apparent activation energy of sticking is only a rough measure of the saddle's energy from the gas. RPBE has no dispersion term, so can put a state that dispersion binds, as it does a large adsorbed molecule, far too high. The methods' agreement is therefore also counted without it."], "members": [{"member": "AsH₃(g) → AsH₂* + H*", "note": "Its reaction energy is for the product in which AsH₂ goes to the Sb atom and H to the Ga atom, and its other values are for a path on which AsH₂ goes to the Ga atom and H to the Sb atom.", "r²SCAN+rVV10": -0.67, "HSE06-D3(BJ)": -0.85, "rev-vdW-DF2": -0.5, "RPBE": -0.03, "ωB97M-V": -0.68}, {"member": "Ga(CH₃)₃(g) → Ga(CH₃)₂* + CH₃*", "r²SCAN+rVV10": -0.87, "HSE06-D3(BJ)": -1.03, "rev-vdW-DF2": -0.64, "RPBE": 0.29, "ωB97M-V": -0.86}, {"member": "PH₃(g) → PH₂* + H*", "note": "In its lowest product a fragment is also bonded to a further atom of the surface, and other members may have missed such a form. Its reaction energy is for the product in which PH₂ goes to the Sb atom and H to the Ga atom, and its other values are for a path on which PH₂ goes to the Ga atom and H to the Sb atom.", "r²SCAN+rVV10": -0.81, "HSE06-D3(BJ)": -0.95, "rev-vdW-DF2": -0.64, "RPBE": -0.16, "ωB97M-V": -0.77}], "agreement": {"margin": 0.03, "all methods but RPBE": {"on_each_member's_sign": {"agree": 3, "disagree": 0}, "on_each_pair's_order": {"agree": 2, "disagree": 0, "too_close_to_tell": 1}}, "all methods": {"on_each_member's_sign": {"agree": 1, "disagree": 1, "too_close_to_tell": 1}, "on_each_pair's_order": {"agree": 1, "disagree": 2}}, "HSE06-D3(BJ) against r²SCAN+rVV10": {"on_each_member's_sign": {"agree": 3, "disagree": 0}, "on_each_pair's_order": {"agree": 3, "disagree": 0}, "mean_difference": -0.16, "mean_absolute_difference_as_percent_of_the_mean_size": 20.4, "mean_absolute_difference_in_changes_between_members_as_percent_of_their_mean_size": 20.0}, "rev-vdW-DF2 against r²SCAN+rVV10": {"on_each_member's_sign": {"agree": 3, "disagree": 0}, "on_each_pair's_order": {"agree": 2, "disagree": 0, "too_close_to_tell": 1}, "mean_difference": 0.19, "mean_absolute_difference_as_percent_of_the_mean_size": 24.3, "mean_absolute_difference_in_changes_between_members_as_percent_of_their_mean_size": 30.0}, "ωB97M-V against r²SCAN+rVV10": {"on_each_member's_sign": {"agree": 3, "disagree": 0}, "on_each_pair's_order": {"agree": 3, "disagree": 0}, "mean_difference": 0.0133, "mean_absolute_difference_as_percent_of_the_mean_size": 2.6, "mean_absolute_difference_in_changes_between_members_as_percent_of_their_mean_size": 25.0}, "RPBE against r²SCAN+rVV10": {"on_each_member's_sign": {"agree": 1, "disagree": 1, "too_close_to_tell": 1}, "on_each_pair's_order": {"agree": 1, "disagree": 2}, "mean_difference": 0.817, "mean_absolute_difference_as_percent_of_the_mean_size": 104.3, "mean_absolute_difference_in_changes_between_members_as_percent_of_their_mean_size": 260.0}}}, {"quantity": "the reaction energy, in eV", "methods_and_checks": ["Plane-wave PAW DFT on slabs in the DFT code, with no zero-point terms. A learned potential proposed the structures, r²SCAN+rVV10 converged them, and any other method is a single point on those. This sort of step missed our check against measurements. Against 3 measured activation energies of hydrides' and HCl's sticking on Si(001) and Ge(001), with zero-point terms added and the lowest of our mechanisms for each, r²SCAN+rVV10 was off by 0.33 eV on average (98% of their mean size), and too low in each. On the same structures the error was 0.26 eV (77%) in HSE06-D3(BJ), 0.21 eV (62%) in rev-vdW-DF2, 0.19 eV (57%) in RPBE. An apparent activation energy of sticking is only a rough measure of the saddle's energy from the gas. RPBE has no dispersion term, so can put a state that dispersion binds, as it does a large adsorbed molecule, far too high. The methods' agreement is therefore also counted without it."], "members": [{"member": "AsH₃(g) → AsH₂* + H*", "note": "Its reaction energy is for the product in which AsH₂ goes to the Sb atom and H to the Ga atom, and its other values are for a path on which AsH₂ goes to the Ga atom and H to the Sb atom.", "r²SCAN+rVV10": -0.61, "HSE06-D3(BJ)": -0.79, "rev-vdW-DF2": -0.46, "RPBE": 0.07, "ωB97M-V": -0.63}, {"member": "Ga(CH₃)₃(g) → Ga(CH₃)₂* + CH₃*", "r²SCAN+rVV10": -1.2, "HSE06-D3(BJ)": -1.44, "rev-vdW-DF2": -0.95, "RPBE": 0.07, "ωB97M-V": -1.28}, {"member": "PH₃(g) → PH₂* + H*", "note": "In its lowest product a fragment is also bonded to a further atom of the surface, and other members may have missed such a form. Its reaction energy is for the product in which PH₂ goes to the Sb atom and H to the Ga atom, and its other values are for a path on which PH₂ goes to the Ga atom and H to the Sb atom.", "r²SCAN+rVV10": -0.39, "HSE06-D3(BJ)": -0.52, "rev-vdW-DF2": -0.27, "RPBE": 0.27, "ωB97M-V": -0.31}], "agreement": {"margin": 0.03, "all methods but RPBE": {"on_each_member's_sign": {"agree": 3, "disagree": 0}, "on_each_pair's_order": {"agree": 3, "disagree": 0}}, "all methods": {"on_each_member's_sign": {"agree": 0, "disagree": 3}, "on_each_pair's_order": {"agree": 2, "disagree": 0, "too_close_to_tell": 1}}, "HSE06-D3(BJ) against r²SCAN+rVV10": {"on_each_member's_sign": {"agree": 3, "disagree": 0}, "on_each_pair's_order": {"agree": 3, "disagree": 0}, "mean_difference": -0.183, "mean_absolute_difference_as_percent_of_the_mean_size": 25.0, "mean_absolute_difference_in_changes_between_members_as_percent_of_their_mean_size": 13.6}, "rev-vdW-DF2 against r²SCAN+rVV10": {"on_each_member's_sign": {"agree": 3, "disagree": 0}, "on_each_pair's_order": {"agree": 3, "disagree": 0}, "mean_difference": 0.173, "mean_absolute_difference_as_percent_of_the_mean_size": 23.6, "mean_absolute_difference_in_changes_between_members_as_percent_of_their_mean_size": 16.0}, "ωB97M-V against r²SCAN+rVV10": {"on_each_member's_sign": {"agree": 3, "disagree": 0}, "on_each_pair's_order": {"agree": 3, "disagree": 0}, "mean_difference": -0.00667, "mean_absolute_difference_as_percent_of_the_mean_size": 8.2, "mean_absolute_difference_in_changes_between_members_as_percent_of_their_mean_size": 19.8}, "RPBE against r²SCAN+rVV10": {"on_each_member's_sign": {"agree": 0, "disagree": 3}, "on_each_pair's_order": {"agree": 2, "disagree": 0, "too_close_to_tell": 1}, "mean_difference": 0.87, "mean_absolute_difference_as_percent_of_the_mean_size": 118.6, "mean_absolute_difference_in_changes_between_members_as_percent_of_their_mean_size": 75.3}}}]}